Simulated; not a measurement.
{"material": "HfO2 with Gd on 3.12% of the cation sites and Nb on 3.12% of the cation sites, stress-free", "series": ["Fluorite oxides with 1 Gd on cation sites and 1 Nb on cation sites, in a cell of 32 formula units, stress-free: the host changes", "HfO2 with 1 X on cation sites and 1 Nb on cation sites, in a cell of 32 formula units, stress-free: the element X changes", "HfO2 with n Gd on cation sites and n Nb on cation sites, in a cell of 32 formula units, stress-free: the number n changes"], "method": "Plane-wave PAW DFT in our DFT code, with static nuclei, in a neutral periodic cell of 32 formula units, Hf30GdNbO64. Structures were searched with the learned potential PET-MAD, which also proposed the steps, and relaxed on r²SCAN+rVV10's forces at the k-point (¼, ¼, ¼). Values in r²SCAN, PBEsol and LDA are each relaxed again in that functional, on its own lattice, and HSE06's are single points on the r²SCAN+rVV10 structures. Energies, gaps and charges are taken on four k-points that include Γ, after a search for lower electronic states, which also tries spin in the main method, and in the others if the gap is narrow. A gap is between the last filled and the first empty level there, a defect's included. The smooth cutoff is centred at 570 eV, or 510 eV in HSE06. The cell's edges are free and its angles held. The polar phase's long axis is a, its polar and spacer layers alternate along b, and its polar axis is c. Space groups are those of the pure oxides. The starting state was tested for a plateau by relaxing its atoms further, towards 0.001 eV/Å, and then its cell if they moved, and any fall of over 0.5 meV per formula unit was kept. The reversed states and any minimum on a route weren't tested so. The cations are in one fixed quasi-random arrangement. The 4f shell of Gd is held in the core. VASP 6.6.1 repeated the r²SCAN+rVV10 points at (¼, ¼, ¼) and 600 eV. Coordinations are Hoppe's effective ones, with their weighted bond lengths. The dopants' and vacancies' sites aren't searched again in the reversed state, so it can differ in energy. Uniform reversal is a climbing elastic band on which the rows of anions along c are held in step, as is the ions' net shift along a and b. The atoms are otherwise free. A barrier is its top over the starting state. That top wasn't tested for a second unstable direction, so a lower way may lie beside it. The polarisation is half the charge that a reversal moves along c, by Berry phases. Those phases, and the images' and the reversed state's energies, are at (¼, ¼, ¼). The steepest slope is the field along c at which the band's own path would run downhill throughout. Nothing is relaxed in a field, so it only estimates the intrinsic coercive field. Real films switch by nuclei and moving walls, at lower fields. The free path holds no atoms, and its barrier depends on the cell's size. It was searched with PET-MAD, on which its way between the saddles rests. The other methods have only the saddle that is highest in the main one.", "known_errors": ["The checks against measurements give mean differences, for r²SCAN+rVV10 unless another method is named. Our marks were set beforehand. A value's is in brackets, and changes between compositions or stresses have to be within 50% of their size, with 80% going the right way.", "The polarisation by the tetragonal route, against spontaneous ones inferred from Y-doped HfO2 films: 12% off on 3 values (mark 20%). This met our marks.", "That polarisation, against √3 times the remanent one of (111) HfO2 films with Ce, Y or Zr: 2.1 times as large on 5 values (mark 20%); the changes are 46% off; 2 of 2 go the right way. This missed our marks. A remanent value counts only the part of a film that is polar and switches.", "The steepest slope of a uniform reversal's energy against its polarisation, on the route where it's least, against the coercive fields along c of (111) HfO2 films with Ce, Y or Zr: 7.7 times as large on 5 values (mark 50%). This missed our marks. Films switch by nuclei and moving walls.", "Barriers have no measured values. Other dopants weren't checked, nor the effects of vacancies or strain.", "VASP's r²SCAN+rVV10 differs by 4% on 22 barriers (of 74 meV per formula unit on average).", "In undoped crystals, on 24 barriers (of 106 meV per formula unit on average), the differences from the RPA are 5% for r²SCAN+rVV10, 7% for r²SCAN, 5% for PBEsol, 9% for LDA and 12% for HSE06.", "The free path is searched twice, the second time harder, and the lower sound one is kept. ", "Our DFT code warns that the Berry phases' mesh is coarse, but 2×2×4 k-points changed 15 polarisations by 0.3% at most.", "Another quasi-random arrangement of the dopants changed 48 uniform barriers by 11% on average, and 37 meV per formula unit at most."], "starting_state": {"r²SCAN+rVV10": {"a_b_c_A": [5.239, 5.027, 5.053], "volume_per_cation_site_A3": 33.27, "by_element": {"Gd": {"coordination": 6.8, "bond_A": 2.283, "bader_charge_e": 2.21}, "Hf": {"coordination": 6.8, "bond_A": 2.132, "bader_charge_e": 2.73}, "Nb": {"coordination": 6.5, "bond_A": 2.046, "bader_charge_e": 2.88}, "O": {"coordination": 3.4, "bond_A": 2.129, "bader_charge_e": -1.36}}, "mean_anion_shifts_from_fluorite_A": {"tetragonal_along_a": 0.353, "polar_along_c": 0.287, "antipolar_along_c": 0.285}}, "gap_eV": {"r²SCAN+rVV10": 3.53, "HSE06": 4.63}}, "uniform_reversal": {"by the tetragonal structure": {"motion": "The threefold oxygens go back through their fluorite sites, and the same layers end polar.", "barrier_meV_per_formula_unit": {"r²SCAN+rVV10": 74.2, "r²SCAN": 72.5, "PBEsol": 69.4, "LDA": 69.4, "r²SCAN+rVV10 in VASP": 77.8}, "polarisation_uC_per_cm2": {"r²SCAN+rVV10": 53.9, "r²SCAN": 51.7, "PBEsol": 54.1, "LDA": 56.7}, "steepest_slope_as_a_field_there_and_back_MV_per_cm": {"r²SCAN+rVV10": [17.4, 17.1], "r²SCAN": [16.7, 15.9], "PBEsol": [16.3, 16.2], "LDA": [17.2, 17.3]}, "reversed_state's_energy_meV_per_formula_unit": {"r²SCAN+rVV10": -2.1, "r²SCAN": -2.1, "PBEsol": -1.9, "LDA": -1.9}, "r²SCAN+rVV10": {"tetragonal_minimum": "yes", "anions'_mean_travel_against_the_cations_A": 0.574, "effective_charge_of_an_anion_over_that_travel_e": -1.95, "images": {"charge_switched_uC_per_cm2": [0.0, 7.3, 14.6, 23.0, 34.4, 41.7, 53.8, 71.8, 79.1, 86.2, 93.4, 100.4, 107.8], "energy_meV_per_formula_unit": [0.0, 9.4, 33.2, 60.9, 74.1, 71.4, 67.4, 72.5, 68.7, 53.6, 29.2, 7.1, -2.1], "largest_force_left_eV_per_A": 0.08}}, "top": {"r²SCAN+rVV10": {"a_b_c_A": [5.213, 5.06, 5.062], "volume_per_cation_site_A3": 33.38, "by_element": {"Gd": {"coordination": 7.5, "bond_A": 2.317, "bader_charge_e": 2.22}, "Hf": {"coordination": 6.3, "bond_A": 2.125, "bader_charge_e": 2.74}, "Nb": {"coordination": 4.7, "bond_A": 1.947, "bader_charge_e": 2.86}, "O": {"coordination": 3.1, "bond_A": 2.122, "bader_charge_e": -1.36}}, "mean_anion_shifts_from_fluorite_A": {"tetragonal_along_a": 0.293, "polar_along_c": 0.095, "antipolar_along_c": 0.063}}, "gap_eV": {"HSE06": 4.92}}}, "with the layers changing roles": {"motion": "The spacer layers turn polar as the polar ones turn into spacers. Halfway is the Pbcn structure, or the tetragonal one where the antipolar shift vanishes.", "barrier_meV_per_formula_unit": {"r²SCAN+rVV10": 85.5, "r²SCAN": 58.3, "PBEsol": 83.2, "LDA": 128.5, "HSE06": 44.5, "r²SCAN+rVV10 in VASP": 94.8}, "HSE06_along_the_band": {"about": "The r²SCAN+rVV10 top is image 8, where the start is 0. HSE06 was run on each inner image whose r²SCAN+rVV10 energy over the start is positive and exceeds 80% of HSE06's at that top, and its highest counts as its top. Its own path wasn't relaxed.", "energy_by_image_meV_per_formula_unit": {"2": 28.4, "3": 40.9, "4": 36.2, "5": 13.2, "6": -5.5, "7": 15.2, "8": 40.5, "9": 44.5, "10": 30.1}}, "another_way": "In r²SCAN+rVV10 this band keeps an antipolar shift halfway, as the Pbcn structure does. A second band to the same state, begun by the tetragonal structure, has a barrier of 75.6 meV per formula unit. So this route's other values aren't for the lowest way to that state.", "polarisation_uC_per_cm2": {"r²SCAN+rVV10": 53.9, "r²SCAN": 51.8, "PBEsol": 54.1, "LDA": 56.7}, "steepest_slope_as_a_field_there_and_back_MV_per_cm": {"r²SCAN+rVV10": [15.5, 16.0], "r²SCAN": [16.4, 14.8], "PBEsol": [15.1, 15.6], "LDA": [20.2, 20.6]}, "reversed_state's_energy_meV_per_formula_unit": {"r²SCAN+rVV10": 0.5, "r²SCAN": 0.6, "PBEsol": 0.4, "LDA": 0.3}, "antipolar_shift_near_halfway_A": {"r²SCAN+rVV10": 0.4, "r²SCAN": 0.4, "PBEsol": 0.4, "LDA": 0.39}, "r²SCAN+rVV10": {"anions'_mean_travel_against_the_cations_A": 0.574, "effective_charge_of_an_anion_over_that_travel_e": -1.95, "images": {"charge_switched_uC_per_cm2": [0.0, 9.8, 20.8, 31.0, 39.6, 48.4, 53.9, 59.3, 68.5, 77.0, 86.9, 97.9, 107.8], "energy_meV_per_formula_unit": [0.0, 14.7, 49.2, 74.9, 82.9, 74.1, 65.1, 75.3, 85.6, 77.1, 50.2, 15.2, 0.5], "largest_force_left_eV_per_A": 0.06}}, "top": {"r²SCAN+rVV10": {"a_b_c_A": [5.518, 5.002, 5.126], "volume_per_cation_site_A3": 35.37, "by_element": {"Gd": {"coordination": 6.4, "bond_A": 2.284, "bader_charge_e": 2.22}, "Hf": {"coordination": 5.8, "bond_A": 2.086, "bader_charge_e": 2.74}, "Nb": {"coordination": 5.5, "bond_A": 1.983, "bader_charge_e": 2.9}, "O": {"coordination": 2.9, "bond_A": 2.086, "bader_charge_e": -1.36}}, "mean_anion_shifts_from_fluorite_A": {"tetragonal_along_a": 0.483, "polar_along_c": -0.089, "antipolar_along_c": 0.314}}, "gap_eV": {"r²SCAN+rVV10": 3.96, "HSE06": 5.07}}}, "across the cation planes": {"motion": "The threefold oxygens go on through a plane of cations, by the Pbcm structure. That moves charge the opposite way to the other two routes.", "barrier_meV_per_formula_unit": {"r²SCAN+rVV10": 160.8, "r²SCAN": 174.5, "PBEsol": 161.1, "LDA": 157.2, "HSE06": 190.9, "r²SCAN+rVV10 in VASP": 164.6}, "polarisation_uC_per_cm2": {"r²SCAN+rVV10": 67.8, "r²SCAN": 69.2, "PBEsol": 67.6, "LDA": 67.2}, "steepest_slope_as_a_field_there_and_back_MV_per_cm": {"r²SCAN+rVV10": [18.0, 18.4], "r²SCAN": [19.0, 19.4], "PBEsol": [19.4, 20.3], "LDA": [19.7, 19.9]}, "reversed_state's_energy_meV_per_formula_unit": {"r²SCAN+rVV10": 0.5, "r²SCAN": 0.7, "PBEsol": 0.5, "LDA": 0.3}, "r²SCAN+rVV10": {"anions'_mean_travel_against_the_cations_A": 0.689, "effective_charge_of_an_anion_over_that_travel_e": -2.04, "images": {"charge_switched_uC_per_cm2": [0.0, 8.0, 18.9, 32.9, 49.6, 68.8, 87.0, 103.0, 116.6, 127.4, 135.5], "energy_meV_per_formula_unit": [0.0, 10.4, 44.1, 96.1, 143.2, 160.7, 143.4, 96.7, 45.0, 11.0, 0.5], "largest_force_left_eV_per_A": 0.04}}, "top": {"r²SCAN+rVV10": {"a_b_c_A": [5.256, 4.971, 4.97], "volume_per_cation_site_A3": 32.46, "by_element": {"Gd": {"coordination": 6.8, "bond_A": 2.3, "bader_charge_e": 2.19}, "Hf": {"coordination": 6.3, "bond_A": 2.118, "bader_charge_e": 2.72}, "Nb": {"coordination": 5.7, "bond_A": 2.004, "bader_charge_e": 2.86}, "O": {"coordination": 3.1, "bond_A": 2.106, "bader_charge_e": -1.35}}, "mean_anion_shifts_from_fluorite_A": {"tetragonal_along_a": 0.376, "polar_along_c": 0.626, "antipolar_along_c": 0.625}}, "gap_eV": {"r²SCAN+rVV10": 3.72, "HSE06": 4.8}}}}, "easiest_uniform_route": {"r²SCAN+rVV10": "by the tetragonal structure or with the layers changing roles (within 2 meV)", "r²SCAN": "with the layers changing roles", "note": "r²SCAN+rVV10 counts the second band with the layers changing roles. The other methods have only the first bands."}, "lowest_free_path_found": {"search": "PET-MAD relaxed 14 paths, towards 3 reversed states. The one that was kept, by its r²SCAN+rVV10 top, began as the route across the cation planes, taken by single rows of oxygen. It has 5 high summits in PET-MAD, of which r²SCAN+rVV10 refined 1. No path began from the second, lower band with the layers changing roles, which might have led to a lower one.", "barrier_meV_per_formula_unit": {"r²SCAN+rVV10": 58.1, "r²SCAN": 62.2, "PBEsol": 57.1, "LDA": 57.2, "r²SCAN+rVV10 in VASP": 58.9}, "PET-MAD": {"deepest_well_on_the_way_under_both_polar_states_meV_per_formula_unit": 11}, "r²SCAN+rVV10": {"barrier_eV_per_cell": 1.86, "barrier_over_the_lowest_uniform_one": 0.78, "rows_of_oxygen_at_the_top": {"under a fifth of the way": 5, "on their way": 3, "over four fifths of the way": 0}}, "top": {"r²SCAN+rVV10": {"a_b_c_A": [5.232, 4.998, 5.053], "volume_per_cation_site_A3": 33.03, "by_element": {"Gd": {"coordination": 6.9, "bond_A": 2.285, "bader_charge_e": 2.21}, "Hf": {"coordination": 6.7, "bond_A": 2.129, "bader_charge_e": 2.73}, "Nb": {"coordination": 6.4, "bond_A": 2.04, "bader_charge_e": 2.87}, "O": {"coordination": 3.3, "bond_A": 2.124, "bader_charge_e": -1.36}}, "mean_anion_shifts_from_fluorite_A": {"tetragonal_along_a": 0.349, "polar_along_c": 0.453, "antipolar_along_c": 0.455}}, "gap_eV": {"r²SCAN+rVV10": 3.58, "HSE06": 4.68}}}, "changes": {"from": "HfO2, stress-free", "the barrier to uniform reversal by the tetragonal structure, in meV per formula unit": {"r²SCAN+rVV10": -11.4, "r²SCAN": -12.1, "PBEsol": -10.4, "LDA": -9.5, "HSE06": -12.7, "methods_agree_on_the_sign": "yes"}, "the barrier to uniform reversal with the layers changing roles, in meV per formula unit": {"r²SCAN+rVV10": -7.3, "r²SCAN": -7.2, "PBEsol": -7.1, "LDA": -6.1, "HSE06": -7.5, "methods_agree_on_the_sign": "yes"}, "the barrier to uniform reversal across the cation planes, in meV per formula unit": {"r²SCAN+rVV10": -6.9, "r²SCAN": -7.5, "PBEsol": -9.4, "LDA": -9.0, "HSE06": -9.2, "methods_agree_on_the_sign": "yes"}, "the barrier on the lowest free path found, in meV per formula unit": {"r²SCAN+rVV10": -2.8, "PBEsol": -2.9, "LDA": -2.5, "methods_agree_on_the_sign": "yes"}, "the polarisation that reverses by the tetragonal structure, in μC/cm²": {"r²SCAN+rVV10": 0.0, "r²SCAN": -0.5, "PBEsol": -0.3, "LDA": -0.2, "methods_agree_on_the_sign": "too close to tell"}, "the polarisation that reverses across the cation planes, in μC/cm²": {"r²SCAN+rVV10": -0.4, "r²SCAN": -0.1, "PBEsol": -0.1, "LDA": -0.2, "methods_agree_on_the_sign": "too close to tell"}}, "r²SCAN+rVV10_structure_at_the_top_by_the_tetragonal_structure": {"cell_A": [[10.426, 0.0, 0.0], [0.0, 10.12, 0.0], [0.0, 0.0, 10.125]], "fractional_positions": {"Gd": "0.0028 0.9984 0.0166", "Hf": "0.0046 0.0042 0.5147; 0.9923 0.2486 0.2633; 0.9991 0.2493 0.7632; 0.0000 0.4996 0.0148; 0.0000 0.5056 0.5172; 0.9940 0.7493 0.2668; 0.0013 0.7499 0.7670; 0.2455 0.0014 0.2621; 0.2446 0.0011 0.7606; 0.2541 0.2430 0.0078; 0.2563 0.2466 0.5118; 0.2446 0.4997 0.7621; 0.2586 0.7488 0.0142; 0.2540 0.7465 0.5110; 0.5037 0.0021 0.0125; 0.5059 0.9995 0.5109; 0.4976 0.2468 0.2634; 0.4955 0.2458 0.7625; 0.5080 0.5048 0.0080; 0.5093 0.4975 0.5122; 0.4991 0.7498 0.2583; 0.4916 0.7465 0.7581; 0.7448 0.0065 0.2611; 0.7467 0.0003 0.7647; 0.7547 0.2480 0.0110; 0.7579 0.2483 0.5167; 0.7438 0.5048 0.2628; 0.7462 0.5048 0.7635; 0.7552 0.7521 0.0108; 0.7543 0.7533 0.5151", "Nb": "0.2443 0.4984 0.2606", "O": "0.1484 0.1327 0.1458; 0.1011 0.1406 0.3941; 0.1505 0.1279 0.6371; 0.1140 0.1400 0.8852; 0.0885 0.3846 0.1561; 0.1654 0.3947 0.3990; 0.0954 0.3816 0.6462; 0.1580 0.3890 0.9045; 0.1570 0.6190 0.1465; 0.0982 0.6383 0.3982; 0.1489 0.6308 0.6449; 0.1000 0.6336 0.8999; 0.1095 0.8668 0.1602; 0.1621 0.8951 0.4123; 0.0915 0.8858 0.6551; 0.1604 0.8774 0.8965; 0.3961 0.1276 0.1371; 0.3534 0.1141 0.3906; 0.3994 0.1175 0.6388; 0.3554 0.1125 0.8899; 0.3330 0.3716 0.1595; 0.4107 0.3589 0.4079; 0.3428 0.3620 0.6573; 0.4089 0.3590 0.9099; 0.4012 0.6240 0.1335; 0.3427 0.6120 0.3794; 0.3979 0.6182 0.6306; 0.3524 0.6160 0.8852; 0.3515 0.8729 0.1512; 0.4099 0.8553 0.4069; 0.3418 0.8621 0.6548; 0.4095 0.8584 0.9064; 0.6433 0.1340 0.1399; 0.6022 0.1287 0.3888; 0.6491 0.1289 0.6399; 0.6020 0.1339 0.8915; 0.5850 0.3903 0.1567; 0.6608 0.3826 0.4032; 0.5942 0.3826 0.6543; 0.6583 0.3889 0.9048; 0.6499 0.6331 0.1382; 0.5966 0.6275 0.3865; 0.6485 0.6290 0.6374; 0.6028 0.6350 0.8868; 0.5972 0.8867 0.1525; 0.6574 0.8835 0.4002; 0.5936 0.8811 0.6512; 0.6541 0.8899 0.9051; 0.8853 0.1295 0.1481; 0.8511 0.1166 0.3958; 0.9010 0.1265 0.6403; 0.8502 0.1232 0.8858; 0.8391 0.3741 0.1473; 0.9112 0.3665 0.4032; 0.8454 0.3735 0.6498; 0.9091 0.3625 0.9021; 0.9016 0.6214 0.1462; 0.8475 0.6178 0.3968; 0.8988 0.6243 0.6469; 0.8496 0.6105 0.8999; 0.8457 0.8683 0.1528; 0.9093 0.8658 0.4029; 0.8444 0.8756 0.6442; 0.8933 0.8580 0.8909"}}, "run_times": ["tighter r²SCAN+rVV10 relaxations of the phases in our DFT code, 15 runs (96 atoms): 54 to 345 s each on 8 vCPUs (AMD EPYC, Intel Xeon).", "one route's r²SCAN+rVV10 relaxations and elastic bands in our DFT code, with starts and steps from PET-MAD, 4 runs (96 atoms): 690 to 1,202 s each on 8 vCPUs (AMD EPYC).", "a search for paths with PET-MAD, and its r²SCAN+rVV10 saddles in our DFT code, 2 runs (96 atoms): 1,586 to 4,649 s each on 8 vCPUs (Intel Xeon).", "r²SCAN+rVV10 single points in our DFT code, with a search for lower electronic states and Bader charges (96 atoms): 2,518 s on 8 vCPUs (Intel Xeon).", "the phases, bands and saddle relaxed again in r²SCAN, in our DFT code, with steps from PET-MAD (96 atoms): 5,772 s on 8 vCPUs (Intel Xeon).", "tighter r²SCAN relaxations of the phases in our DFT code (96 atoms): 328 s on 8 vCPUs (AMD EPYC).", "r²SCAN single points in our DFT code, with a search for lower electronic states (96 atoms): 1,349 s on 8 vCPUs (AMD EPYC).", "the phases, bands and saddle relaxed again in PBEsol, in our DFT code, with steps from PET-MAD (96 atoms): 1,732 s on 8 vCPUs (Intel Xeon).", "tighter PBEsol relaxations of the phases in our DFT code (96 atoms): 468 s on 8 vCPUs (Intel Xeon).", "PBEsol single points in our DFT code, with a search for lower electronic states (96 atoms): 792 s on 8 vCPUs (Intel Xeon).", "the phases, bands and saddle relaxed again in LDA, in our DFT code, with steps from PET-MAD (96 atoms): 3,021 s on 8 vCPUs (Intel Xeon).", "tighter LDA relaxations of the phases in our DFT code (96 atoms): 275 s on 8 vCPUs (AMD EPYC).", "LDA single points in our DFT code, with a search for lower electronic states (96 atoms): 502 s on 8 vCPUs (AMD EPYC).", "HSE06 single points in our DFT code, with a search for lower electronic states (96 atoms): 3,218 s on 16 vCPUs (AMD EPYC).", "r²SCAN+rVV10 single points in our DFT code, with a search for lower electronic states and Berry phases (96 atoms): 4,924 s on 8 vCPUs (Intel Xeon).", "r²SCAN single points in our DFT code, with a search for lower electronic states and Berry phases (96 atoms): 3,578 s on 8 vCPUs (Intel Xeon).", "PBEsol single points in our DFT code, with a search for lower electronic states and Berry phases (96 atoms): 1,390 s on 8 vCPUs (AMD EPYC).", "LDA single points in our DFT code, with a search for lower electronic states and Berry phases (96 atoms): 3,253 s on 8 vCPUs (Intel Xeon).", "r²SCAN+rVV10 single points in our DFT code, with a search for lower electronic states, 3 runs (96 atoms): 510 to 1,171 s each on 8 vCPUs (Intel Xeon).", "HSE06 single points in our DFT code, with a search for lower electronic states (96 atoms): 94 s on one H100."]}